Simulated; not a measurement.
{"formula": "CaSbAsO6", "space_group": "P-31c", "property": "Mössbauer parameters", "of": {"nucleus": "121Sb"}, "method": {"name": "r²SCAN", "program": "dft", "known_error": "In our tests its isomer shifts missed 16 measured ones by 0.5 mm/s on average, and its quadrupole couplings missed 83 measured ones of various elements, three of them Sb's, by 10% in the median."}, "notes": ["The parameters are for atoms at rest. Velocities are for the γ ray of 37.13 keV. The coupling is eQVzz, for the ground level's tabulated quadrupole moment Q of −543 mb (Stone, IAEA, INDC(NDS)-0833, 2021).", "The isomer shift is against InSb, from the density at the nucleus by a straight line that is fitted to the measured shifts of 16 sites. In our tests that line put InSb itself at +0.47 mm/s, and not at zero. How well it ranks similar crystals hasn't been tested.", "Spin–orbit coupling is left out, which can move the gradients at and beside Sb. In our tests it moved some heavy elements' by next to nothing, and Bi's in Bi₂Se₃ by over half.", "The remaining notes are on the crystal's structure and ground state.", "The gap in r²SCAN is typically 20 to 30% too narrow, by our tests."], "values": {"sites": {"Sb": {"isomer_shift_mm_per_s": 7.95, "quadrupole_coupling_mm_per_s": -2.57, "Vzz_1e21_V_per_m2": 5.86, "asymmetry": 0, "Vzz_axis": "along c"}}}, "structure": {"cell": {"a": 5.058, "c": 10.092}, "sites": [["Ca", "2b", 0, 0, 0], ["Sb", "2c", "1/3", "2/3", 0.25], ["As", "2d", "2/3", "1/3", 0.25], ["O", "12i", 0.021, 0.3829, 0.6453]], "relaxed_in": "r²SCAN", "starting_structure": "a calculated one from the Alexandria database"}, "ground_state": {"method": "r²SCAN", "program": "dft", "energy_above_hull_meV_per_atom": 15, "magnetic_order": "none"}, "notes_on_the_results": {"notes": ["By Löwdin's projections, Sb's valence shell holds 0.99 s and 1.75 p electrons, of which the p orbital along the axis of Vzz holds 0.57 electrons, and the two across it 0.59 each on average. These counts move charge from anions to cations, so they compare only between sites with like neighbours, and to about 0.03 electron. In our tests an imbalance of under 0.2 electron followed the gradient poorly. In a few test crystals an s electron was worth about −19 mm/s of shift, and a p electron +1."]}, "run_times": {"this_property": ["r²SCAN single point with electric field gradients (18 atoms, 256 k-points): 19 s on 4 vCPUs (AMD EPYC).", "r²SCAN single point (18 atoms, 256 k-points): 24 s on 4 vCPUs (AMD EPYC).", "Together these used 2.9 vCPU-minutes."]}}